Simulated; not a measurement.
{"what": "Modifying a surface, as before an etch: added HBr, on bare amorphous InGaZnO₄", "coverage": "1 HBr molecule in the cell, which is 0.9 per nm²", "series": "The coverage changes, through 1, 2, 4, 7, 9 and 14 in the cell.", "method": "Plane-wave PAW DFT in our DFT code, with a smooth cutoff centred on 570 eV, a Γ-centred 2×2 mesh, a dipole correction, and Gaussian smearing of 0.02 eV, extrapolated to zero. Slabs and gases were relaxed in r²SCAN+rVV10. RPBE, rev-vdW-DF2 and HSE06 are single points on the r²SCAN+rVV10 structures and lattice, and of those only rev-vdW-DF2 has dispersion. The cell keeps the untreated lattice, so a modified layer can be strained. Energies have no zero-point, thermal or spin–orbit terms, and none is a barrier. Each slab's energy had a search for lower electronic states, spin-polarised ones included (a lighter one in HSE06). Each gas is the lowest of a few shapes, in each functional's own lowest spin, which needn't be the measured ground state.", "starting_surface": "Ga₁₂In₁₂Zn₁₂H₆O₅₁, over 116.4 Å². The slab was cut from a glass that the learned potential PET-MAD-S 1.6 quenched from the melt, and that r²SCAN+rVV10 relaxed to zero stress. Its lower part is held, and carries three split water molecules. That potential placed the water, and annealed the slab, and r²SCAN+rVV10 then chose among several forms. This is one patch of 1.2 nm² of one glass, whose sites differ from each other and from other patches'.", "search": "Basin hopping with short anneals, on the learned potentials PET-MAD-XS and PET-MAD-S (1.6), which have no spin, tried 4,580 structures, with the added atoms on the surface, in its bonds and beneath it. The lowest structures with other added elements were also tried here, first on a learned potential. The surface's own atoms could move, but none was added or lost. A structure didn't count if a molecule had come off (but for a hydride that hydrogen bonds hold), if two like added atoms had bonded, if one lay among the held atoms, or if it stood over 6 Å above the starting top. DFT calculated 16 of them and relaxed 9, with PET-MAD-S choosing the optimiser's steps. The lowest in this cell needn't be the real surface's form, nor one that it can reach.", "known_errors": "This surface's values haven't been checked against measurements. On elemental metals, r²SCAN+rVV10 overbound 14 measured adatoms by a mean 12% of their bonds (0.41 eV), and RPBE erred by 5%. Against nine measured enthalpies of reactions among main-group gases, the bare electronic energies were off by a mean 2% (0.16 eV) in r²SCAN+rVV10, 8% in RPBE, 5% in rev-vdW-DF2 and 2% in HSE06. Against four of tungsten's fluorides, which also lack spin–orbit coupling, r²SCAN+rVV10 overbound by a mean 7% (0.9 eV). Removal energies haven't been checked against measurements, and aren't etch rates. They can jump by several eV between coverages, with how well the hole heals. Of about 1,600 whose remaining atoms another calculation also reached, a fifth were over 10% lower with the rest in its lowest known form. RPBE's removal energies can be far below the others'. In one test each on Si, TiN and HfO₂, relaxing the slabs in RPBE at its own volume raised them by 1, 5 and 19% (up to 0.65 eV), which closed under a fifth of that difference. A second search, twice as hard and from another seed, ended over 0.05 eV a cell above or below the first in 3 of 78 plain overlayers, and in 33 of 76 rebuilt layers. Those 33 differed by a median 3% of the mean reaction energy (0.04 eV), and four by over 10%. On the same structures and one k-point, VASP differed from our DFT code by a mean 0.7% in both 173 reaction energies (0.01 eV) and 100 removal energies (0.03 eV).", "lowest_structure_in_r²SCAN+rVV10": "The added atoms lie on the surface, and break none of its back bonds. Still whole: 0 of the 1 HBr.", "reaction_energies_eV (negative is downhill)": [{"reaction": "HBr(g) → HBr(surface, split or whole)", "mean_from_the_starting_surface": {"r²SCAN+rVV10": -2.83, "RPBE": -2.0, "rev-vdW-DF2": -2.48, "HSE06": -2.55}, "methods_on_its_sign": "they agree"}], "the_modified_layer": {"about": "All in r²SCAN+rVV10, as means over each group. For the surface's own atoms, two numbers are the values before and after the modification. Bonds are judged by distance. A back bond joins two of the starting surface's atoms, other than H and terminal groups, and counts as broken once it's 25% longer or another atom has gone into it. ICOHP (more negative for a stronger covalent bond, and not a bond energy) and the bond order ICOBI come from our DFT code's own, still provisional projection, and compare only between bonds of the same elements. Bader's charges are left out where their basins are in doubt. Löwdin's depend on the projection, and show only trends.", "added_atoms": [{"atoms": "1 Br, bonded to 2 Zn", "height_over_those_Å": 1.81, "Bader_charge_e": -0.56, "Löwdin_charge_e": -0.54, "Br–Zn": {"length_Å": 2.482, "range_Å": [2.44, 2.53], "ICOHP_eV": -1.61, "ICOBI": 0.27}}, {"atoms": "1 H, bonded to 1 O", "height_over_those_Å": -0.18, "Bader_charge_e": 0.62, "Löwdin_charge_e": 0.41, "H–O": {"length_Å": 0.982, "ICOHP_eV": -9.12, "ICOBI": 0.75}}], "lowest_and_highest_added_atom_over_the_starting_top_Å": [-0.44, 0.5], "mean_distance_to_the_nearest_like_added_atom_Å": {"Br": 10.76, "H": 10.76}, "the_surface's_atoms": [{"atoms": "1 O, bonded to 1 H of the added atoms", "rise_Å": -0.25, "Bader_charge_e": [-1.19, -1.24], "change_of_Löwdin_charge_e": 0.07, "back_bonds_an_atom": {"before": 2.0, "kept": 2.0}, "kept_back_bonds": {"to": "Ga, In", "length_Å": [1.888, 2.012], "ICOHP_eV": [-6.38, -4.46], "ICOBI": [0.798, 0.503]}}, {"atoms": "2 Zn, bonded to 1 Br of the added atoms", "rise_Å": 0.42, "Bader_charge_e": [1.28, 1.26], "change_of_Löwdin_charge_e": -0.03, "back_bonds_an_atom": {"before": 3.0, "kept": 3.0}, "kept_back_bonds": {"to": "O", "length_Å": [1.903, 1.978], "ICOHP_eV": [-2.17, -1.75], "ICOBI": [0.298, 0.23]}}], "broken_back_bonds_in_the_cell": 0}, "levels_eV": {"about": "The edges are the highest filled and lowest empty levels on the mesh, from the vacuum over the top face. The whole slab's are often states of its untreated back, so the upper half's take only levels with a third or more of their weight above about the starting slab's middle, and can jump by 1 eV or more as a level crosses that share. They are a thin slab's, which may be surface states, and aren't the bulk's ionisation energy or electron affinity.", "edges": {"r²SCAN+rVV10": {"before": {"whole_slab": [-7.22, -5.3], "upper_half": [-7.22, -5.3]}, "after": {"whole_slab": [-6.96, -5.19], "upper_half": [-6.96, -5.19]}}, "HSE06": {"before": {"whole_slab": [-8.01, -4.99], "upper_half": [-8.01, -4.99]}, "after": {"whole_slab": [-7.81, -4.89], "upper_half": [-7.81, -4.89]}}}, "rise_of_the_vacuum_level_over_the_held_atoms'_potential": {"r²SCAN+rVV10": -0.13, "RPBE": -0.11, "rev-vdW-DF2": -0.13, "HSE06": -0.12}}, "other_structures": {"others_that_r²SCAN+rVV10_relaxed_to_within_0.01_to_0.2_eV_a_cell": 1, "some_with_other_sites_or_bonds (which needn't be the next lowest)": [{"r²SCAN+rVV10_energy_above_this_one_eV_a_cell": 0.34, "added_atoms": "1 Br bonded to 1 In and 1 Zn; 1 H bonded to 1 O. Broken bonds of the surface's own: 2. New ones: 2."}]}, "structure": {"about": "Relaxed in r²SCAN+rVV10, in Cartesian Å, and without its 65 deepest atoms.", "cell": [[10.829, 0.0, 0.0], [0.318, 10.751, 0.0], [0.0, 0.0, 31.0]], "added": ["Br 10.53 10.08 13.85", "H 10.46 2.98 12.92"], "others": ["O 0.31 3.66 13.10", "O 7.38 7.86 12.99", "O 10.47 6.82 12.51", "O 3.88 3.46 12.41", "Zn 0.69 8.39 12.26", "Ga 8.61 6.85 12.13", "In 2.01 3.01 12.01", "Ga 10.73 5.12 11.95", "Zn 9.12 0.14 11.83", "O 8.86 4.98 11.76", "O 2.49 8.70 11.71", "Ga 7.08 8.92 11.53", "O 9.42 2.03 11.47", "O 7.57 10.66 11.23", "Ga 8.26 3.39 11.01", "O 1.31 1.43 10.99", "Zn 1.84 10.32 10.95", "O 6.54 2.88 10.94", "Ga 4.73 3.33 10.83", "O 10.68 9.63 10.80", "O 1.27 4.70 10.80", "O 8.37 7.82 10.56", "Zn 3.89 8.43 10.46", "O 5.80 8.42 10.26", "O 4.33 1.71 9.92", "In 6.39 1.13 9.71", "In 10.60 1.96 9.60", "O 4.27 4.60 9.58"]}, "run_times": ["r²SCAN+rVV10 relaxation of the starting surface in our DFT code, with other functionals' single points (93 atoms): 1,005 s on 16 vCPUs (Intel Xeon).", "r²SCAN+rVV10 relaxations of a gas in our DFT code, with other functionals' single points (2 atoms): 320 s on 8 vCPUs (AMD EPYC).", "relaxations with the treatment undone, on the learned potential PET-MAD-S (1.6): 45 s on 16 vCPUs (AMD EPYC 9755).", "HSE06 single points in our DFT code, from r²SCAN+rVV10's states (93 atoms): 36 s on one H200.", "basin hopping on the learned potentials PET-MAD-XS and PET-MAD-S (1.6), 2 runs (95 atoms): 666 to 732 s each on 16 vCPUs (AMD EPYC).", "r²SCAN+rVV10 relaxations of a coverage's candidates in our DFT code, with other functionals' single points (95 atoms): 3,060 s on 16 vCPUs (AMD EPYC 9755).", "relaxations with a learned potential, and not DFT (95 atoms): 2 s on one shared H100.", "a look for atoms to remove, on the learned potential PET-MAD-S (1.6): 1 s on 16 vCPUs (Intel Xeon 6975P-C).", "HSE06 single points in our DFT code, from r²SCAN+rVV10's states (95 atoms): 1,926 s on 32 vCPUs (Intel Xeon)."]}